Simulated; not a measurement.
{"formula": "Zn2Ga5Al5", "space_group": "C2/m", "property": "Bader charges", "method": {"name": "r²SCAN, with Bader's analysis of the density", "program": "our DFT code", "known_error": "In our tests on over 100 crystals, our DFT code's and VASP's mean charges of an element differed by 0.01 e in the median, and by about 0.3 e at most, in perchlorates, where our DFT code's match a calculation with all the electrons."}, "notes": ["Sites are numbered by element in the order of the structure's list, and are given only where an element's atoms differ by 0.05 e or more.", "A Bader charge is not an oxidation state: in a salt it's usually smaller, and in an alloy it also counts how the atoms share the space.", "Our own script averages the atoms' charges, and gives any maximum of the density on a bond between two like atoms of a non-metal or metalloid to those atoms.", "Electrons between the atoms, as in an electride, count as an atom's unless the density has a maximum there."], "values": {"mean_charges_e": {"Zn": -0.62, "Ga": -0.52, "Al": 0.77}, "charges_of_unlike_sites_e": {"Ga1": 0.06, "Ga2": -0.41, "Ga3": -0.92, "Al1": 0.87, "Al2": 0.79, "Al3": 0.69}, "mean_basin_volumes_Å3": {"Zn": 18.7, "Ga": 20.4, "Al": 13.5}}, "structure": {"cell": {"a": 8.059, "b": 2.929, "c": 17.612, "beta": 96.18}, "sites": [["Zn", "4i", 0.2166, 0, 0.7431], ["Ga", "2a", 0, 0, 0], ["Ga", "4i", 0.2498, 0, 0.9071], ["Ga", "4i", 0.2594, 0, 0.4161], ["Al", "2c", 0, 0, 0.5], ["Al", "4i", 0.4787, 0, 0.6647], ["Al", "4i", 0.4914, 0, 0.1764]], "relaxed_in": "r²SCAN", "starting_structure": "a calculated one from the Alexandria database"}, "ground_state": {"method": "r²SCAN", "program": "our DFT code", "energy_above_hull_meV_per_atom": 119, "magnetic_order": "none"}, "run_times": {"this_property": ["Our DFT code, r²SCAN single point with Bader charges (12 atoms, 480 k-points): 17 s on 16 vCPUs (AMD EPYC)."]}}